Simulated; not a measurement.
{"film": "amorphous In–Ga oxide (In:Ga = 1:2)", "defect": "one added H", "method": "Plane-wave PAW DFT in VASP 6.6.1, with the potentials In_d, Ga_d_GW, Zn, O and H, at 450 eV, in a periodic amorphous cell of about 72 metal atoms, made self-consistent at the one k-point (¼, ¼, ¼). Each run begins with a rough one in PBEsol, which in a charged cell gives a BRMIX warning, as it starts from neutral atoms. Every run is a single point at a structure that r²SCAN relaxed in our DFT code, in a cell that a learned potential had quenched. A defect's structure is a minimum from a search about one site. It needn't be the lowest there, nor its charge the stable one. The cell has one defect for about 100 O, and a uniform background cancels any charge. Its O are matched to the perfect film's by the least movement, which also names any vacant site, and a distance from the defect is from the nearest of that site and its H. r²SCAN and LAK are meta-GGAs, and HSE06 is a screened hybrid. A quadrupole coupling, as NMR sees it, is C_Q = eQV_zz/h, where V_zz is the largest principal value in size of the electric field gradient at the nucleus, with the atoms at rest and no spin. η is that tensor's asymmetry, from 0 to 1, and near 1 the sign of C_Q means little. Q is 2.85783 for ²H, −25.58 for ¹⁷O, 772 for ¹¹⁵In, 107 for ⁷¹Ga and 122 for ⁶⁷Zn, in mb (Pyykkö, Mol. Phys. 116, 1328, 2018), the last good to 8%. The cores are frozen, so their polarisation is left out. The atoms described are any H, any hydroxyl's O, the nearest metal to any H on metal and, where electrons are trapped, the nearby metal or pair of metals whose spheres gain most s electrons in r²SCAN. Beside an H, those must also match the metals that hold the electrons in our DFT code. If that leaves no O or no metal, the most changed one is added, which is that within 4 Å whose 1s level the defect moves most, up or down. In, Ga and Zn count as bonded to O within 2.65, 2.35 and 2.5 Å, and to H within 2.45, 2.2 and 2.25, and H to O within 1.3.", "film's_making": "The film is modelled by 8 cubic, periodic and stoichiometric cells of 180 atoms, with no surface and no hydrogen of their own. A learned potential cooled each from a melt, at 10 K/ps from 1,900 to 700 K, at no pressure. r²SCAN relaxed the cells to zero pressure, though a cube keeps a shear stress of about 1 GPa, and aged them: it put a vacancy (neutral, and +2) or a proton at each O, or a hydride beside each metal atom, relaxed, undid that and relaxed again, and kept any form that was over 0.04 eV lower with no O–O or metal–metal bond. A wider search can still find lower ones. A sputtered or ALD film isn't made so, and its structure may differ.", "known_errors": "Against PySCF's r²SCAN with all electrons in 11 small molecules, the gradients at In, Ga and Zn were on average 10 to 12% too small with the usual potentials, and 2 to 4% with semicore ones, which free the next s and p shells. With either they were about 4% too small at O, and 3% too large at H. In four cells of amorphous InGaZnO₄, semicore potentials raised In's by 10%, Ga's by 9% and Zn's by 4%. No value here is corrected for that. In five defects' cells with the usual potentials, a cutoff of 600 eV or four k-points moved an element's in r²SCAN by under 1% on average. No larger cell was tried, and no second code has repeated a film.", "lab_check": "Against seven measured couplings of Zn, Ga and O in crystalline oxides and hydroxides, r²SCAN's median miss was 20%, which misses our bar of 15%, LAK's 20% and HSE06's 18%. r²SCAN's were 20 to 26% too small at three Ga, 43% at the one Zn, and up to 17% too large at three O. With semicore potentials, which we tried afterwards, its median miss was 18%. We found none at In or H, or in a film.", "series": "Quadrupole couplings: added H atoms in amorphous In–Ga oxide (In:Ga = 1:2)", "cell": {"name": "cell 2, site 164", "atoms_with_no_defect": "In24 Ga48 O108", "side_Å": 13.1, "film's_density_g/cm³": 5.82}, "charge": "−1", "hydrogen_is": "a hydroxyl", "atoms_within_4_Å_of_the_defect_or_described_below,_by_their_numbers_in_this_cell,_xyz_in_Å": "H 180: 0.00 0.00 0.00; O 97: -0.49 -0.72 -0.47; O 175: 0.63 0.97 1.31; In 21: -1.96 -1.38 0.98; In 7: -1.45 -0.18 -2.41; O 84: 0.37 1.07 -2.67; Ga 66: -0.61 1.23 2.59; Ga 32: 2.03 0.23 2.19; O 179: -3.11 0.04 -0.13; O 155: 2.93 -0.77 0.93; O 109: -1.86 -0.17 2.75; O 110: -1.84 2.73 -0.48; Ga 25: 2.28 0.38 -2.47; Ga 46: 0.83 -2.77 -1.87; O 102: 2.13 -1.54 -2.31; O 86: -0.62 -2.79 2.15; O 164: -0.76 -2.32 -2.68; In 4: 0.88 -3.47 0.73; O 142: 2.62 2.03 -1.60; In 6: 0.86 3.12 -1.85; O 90: -1.80 2.58 2.11; O 98: 1.26 -0.87 3.52; O 133: 0.68 3.84 0.12; In 10: -3.41 1.95 0.75", "about_this_form": ["Its H is bonded as at charge +1, and metals nearby trap the two further electrons. Except in Ga-rich films with no In, such forms nearly always lie over their site's form at +1 in HSE06, even with the Fermi level at the conduction edge."], "nuclei": [{"nucleus": "²H of atom 180", "is": "a hydroxyl's H", "neighbours_(and_how_many_O_each_metal_has)": "nearest O at 0.991 and 1.75 Å; its O has In at 2.17 Å (5 O), In at 2.23 Å (6 O)", "C_Q_MHz": {"r²SCAN": 0.219, "LAK": 0.218, "HSE06": 0.22}, "η": {"r²SCAN": 0.06, "LAK": 0.06, "HSE06": 0.06}}, {"nucleus": "¹⁷O of atom 97", "is": "a hydroxyl's O", "neighbours_(and_how_many_O_each_metal_has)": "In at 2.17 Å (5 O), In at 2.23 Å (6 O); H at 0.991 Å", "from_the_defect_Å": 0.99, "in_the_perfect_film": "Ga at 1.85 Å (4 O), In at 2.07 Å (5 O), In at 2.22 Å (6 O)", "moved_from_there_Å": 2.06, "in_the_perfect_film_in_r²SCAN": {"C_Q_MHz": 5.89, "η": 0.26}, "C_Q_MHz": {"r²SCAN": 5.2, "LAK": 5.17, "HSE06": 5.32}, "η": {"r²SCAN": 0.73, "LAK": 0.83, "HSE06": 0.7}}, {"nucleus": "¹¹⁵In of atom 4", "is": "a metal with a share of the trapped electrons", "neighbours": "O at 2.14, 2.18 and 2.31 Å; nearest metal Ga at 2.70 Å", "from_the_defect_Å": 3.66, "in_the_perfect_film": "O at 2.07, 2.07, 2.13, 2.21 and 2.21 Å; nearest metal Ga at 2.87 Å", "moved_from_there_Å": 0.79, "s_electrons_gained_in_r²SCAN": 0.17, "in_the_perfect_film_in_r²SCAN": {"C_Q_MHz": -186, "η": 0.86}, "C_Q_MHz": {"r²SCAN": -334, "LAK": -344, "HSE06": -354}, "η": {"r²SCAN": 0.7, "LAK": 0.67, "HSE06": 0.71}}, {"nucleus": "⁷¹Ga of atom 46", "is": "a metal with a share of the trapped electrons", "neighbours": "O at 1.84, 1.84 and 1.94 Å; nearest metal In at 2.70 Å", "from_the_defect_Å": 3.44, "in_the_perfect_film": "O at 1.82, 1.84, 1.85 and 1.90 Å; nearest metal Ga at 3.07 Å", "moved_from_there_Å": 0.22, "s_electrons_gained_in_r²SCAN": 0.06, "in_the_perfect_film_in_r²SCAN": {"C_Q_MHz": -13.0, "η": 0.84}, "C_Q_MHz": {"r²SCAN": 14.1, "LAK": 15.1, "HSE06": 14.4}, "η": {"r²SCAN": 0.41, "LAK": 0.31, "HSE06": 0.44}}], "other_atoms_within_4_Å": {"columns": "the atom (and its neighbours), its distance from the defect in Å, C_Q in MHz in the perfect film in r²SCAN, the same here in r²SCAN, LAK and HSE06, and η here in r²SCAN", "rows": ["O 175 (Ga2, was InGa2) 1.75 4.62 4.18 3.93 4.38 0.61", "In 21 (5 O, was 6 O) 2.59 170 180 180 190 0.68", "In 7 (6 O) 2.82 138 167 165 177 0.14", "O 84 (In2Ga2) 2.90 1.89 1.82 1.74 1.89 0.92", "Ga 66 (4 O) 2.93 17.7 15.3 15.3 16.0 0.45", "Ga 32 (4 O) 3.00 28.1 20.8 20.8 21.5 0.71", "O 179 (In2Ga, was In3Ga) 3.11 2.16 -3.61 -3.48 -3.71 0.91", "O 155 (Ga3) 3.17 3.99 2.99 2.80 3.08 0.14", "O 109 (InGa2) 3.32 4.34 5.43 5.11 5.64 0.46", "O 110 (InGa2, was In2Ga2) 3.33 -3.43 -3.84 -3.65 3.96 0.96", "Ga 25 (5 O) 3.39 -15.5 13.1 13.0 13.5 0.94", "O 102 (Ga3) 3.50 6.26 6.12 5.81 6.30 0.13", "O 86 (In2Ga2) 3.57 -1.92 1.60 1.52 1.66 0.19", "O 164 (In2Ga) 3.62 4.90 4.98 4.72 5.17 0.16", "O 142 (InGa2) 3.68 5.14 4.57 4.28 4.76 0.46", "In 6 (6 O) 3.72 247 275 272 288 0.70", "O 90 (InGa2) 3.78 3.22 3.16 3.02 3.28 0.14", "O 98 (Ga3) 3.84 5.46 5.57 5.30 5.69 0.57", "O 133 (In2Ga) 3.90 5.12 5.66 5.21 5.95 0.35", "In 10 (6 O, was 5 O) 4.00 -255 -233 -230 -245 0.56"]}, "run_times": ["r²SCAN ground state, with core levels and field gradients, in VASP, 2 runs (180 to 181 atoms): 709 to 780 s each on 16 vCPUs (AMD EPYC).", "LAK ground state, with core levels and field gradients, in VASP (181 atoms): 714 s on 16 vCPUs (Intel Xeon).", "HSE06 ground state, with core levels and field gradients, in VASP (181 atoms): 3,189 s on 16 vCPUs (Intel Xeon)."]}